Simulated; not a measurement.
{"material": "LaPt₅ on 6H-SiC(000-1)", "family": "contacts to silicon carbide", "design": {"semiconductor": "6H-SiC", "face": "(000-1)", "contact": "LaPt5"}, "name": "LaPt₅ on 6H-SiC(000-1)", "semiconductor": "6H-SiC", "semiconductor_face": "(000-1)", "contact": "LaPt5", "contact_structure": "relaxed from COD 1523073", "contact_space_group": "P6/mmm", "spin": "none, so any magnetic order is left out", "terminating_element": null, "segregated_element": null, "method": "Periodic cells of alternating semiconductor and contact, each with two interfaces and its own orientation of the contact, which takes the strain. The learned potential PET-MAD chose each cell's endings and arrangement. Our DFT code then relaxed all but the semiconductor's middle in r²SCAN (PAW, 480 eV). A barrier joins r²SCAN's Fermi level to the bulk's HSE06 band edges through the electrostatic potential in that middle, with spin–orbit coupling in the valence edge. It is the named face's, and the interface energy is the mean of that face's and the opposite one's. The interface energy is against the bulk semiconductor and the strained contact, whose strain energy is the learned potential's, at the chemical potentials given, which are in the middle of any range that is left free, and against the pure element for any added atoms. That with no reservoir has each cell at the potentials that favour it least, of those that the two crystals allow. A relaxation has settled once its forces are under 0.12 eV/Å and the next step promises under 0.03 eV, or once they are under 0.35 eV/Å and two steps have gained under 0.03 eV.", "check_against_measurements": {"summary": "This method failed its comparison with measurements on such contacts. Against 8 published barriers of cleanly laid or reacted contacts on bare 6H-SiC, it was 0.39 eV off (root mean square), and 0.18 eV too high on average. Seven more, on oxygen-covered 3C-SiC, were 0.71 eV too low. Over all 15, the difference between two contacts was 0.51 eV off, which is worse than the 0.41 eV of predicting none, and had the right sign in only 12 of 23 pairs that differ by 0.2 eV or more. Most compounds, and interface energies, are unchecked. The calculated gaps are 0.11 to 0.14 eV under the measured ones in Hara's thesis (Kyoto University). So these values are this method's, and aren't known to be a real contact's.", "properties": {}}, "notes": ["on this polar face the barrier is rough, as the potential's slope in the semiconductor's middle is followed in a straight line to the face", "every interface is clean and at 0 K; the search lets the outer 3 to 4 Å of each crystal mix, which for a reactive metal can take up most or all of the contact, as that may be only 11 Å thick", "the search is short and can miss the lowest arrangement, and the barriers have no image lowering or band bending", "the k-mesh is shifted to leave out the zone's centre, so states at a band's very edge aren't sampled; a negative barrier means that the Fermi level lies in the band, and its size is rough", "VASP supplied the band edges' small steps from the k-mesh to the true extrema, and the spin–orbit shift", "the search could add or remove outer atoms, so the element that meets the contact needn't be the one that usually ends this face"], "electron_barrier_eV": 1.0, "hole_barrier_eV": 1.91, "hse06_band_gap_eV": 2.91, "interface_energy_J_per_m2": 0.55, "interface_energy_with_no_reservoir_J_per_m2": 1.46, "values_are": "means over the cells", "cells_without_a_result": 0, "barrier_standard_error_eV": 0.19, "barrier_standard_error_is": "from the 0.27 eV by which such a contact's cells usually scatter", "chemical_potentials_against_the_elements_eV": {"Si": -0.36, "C": -0.36, "La": -2.51, "Pt": -0.5}, "cells": [{"contact_face": "(0001)", "contact_strains_percent": [-1.8, -1.8], "area_angstrom2": 24.6, "formula": "C24La3Pt18Si28", "electron_barrier_eV": 1.09, "hole_barrier_eV": 1.82, "interface_energy_J_per_m2": 0.52, "rough_electron_barrier_at_the_opposite_face_eV": 1.04, "k_mesh": [6, 6, 1], "largest_force_eV_per_angstrom": 0.101, "relaxation_settled": true, "thickest_mixed_layer_angstrom": 0.0, "contact_atoms": 21, "contact_atoms_over_3.6_angstrom_from_the_semiconductors": 14, "structure_from_the_learned_potential": {"lattice_angstrom": [[4.615, 2.664, 0.0], [-4.615, 2.664, 0.0], [3.078, -0.011, 37.677]], "species": ["La", "Pt", "Pt", "Pt", "Pt", "Pt", "Si", "Si", "Si", "Si", "C", "C", "C", "Si", "Si", "Si", "C", "C", "C", "Si", "Si", "Si", "C", "C", "C", "Si", "Si", "Si", "C", "C", "C", "Si", "Si", "Si", "C", "C", "C", "Si", "Si", "Si", "C", "C", "C", "Si", "Si", "Si", "C", "C", "C", "Si", "Si", "Si", "C", "C", "C", "Si", "Si", "Si", "Pt", "Pt", "Pt", "Pt", "Pt", "La", "Pt", "Pt", "Pt", "La", "Pt", "Pt", "Pt", "Pt", "Pt"], "cartesian_positions_angstrom": [[-3.083, 3.56, -15.552], [3.072, 3.558, -15.109], [-0.002, 3.558, -15.109], [1.536, 4.008, -12.768], [-1.16, 4.668, -12.769], [-0.382, 2.003, -12.768], [-3.078, 3.56, -12.466], [1.54, 4.377, -10.405], [-0.056, 1.812, -10.406], [-1.479, 4.476, -10.406], [-3.075, 3.555, -9.853], [3.078, 3.555, -9.718], [0.002, 3.555, -9.718], [-3.077, 3.554, -7.902], [0.0, 3.554, -7.847], [3.077, 3.554, -7.847], [1.538, 2.657, -7.249], [-1.546, 2.67, -7.249], [-4.607, 2.67, -7.249], [-1.543, 2.668, -5.35], [0.006, 0.004, -5.35], [1.539, 2.66, -5.35], [1.539, 0.889, -4.715], [-1.538, 0.888, -4.724], [0.0, 3.553, -4.724], [1.538, 0.888, -2.831], [-1.538, 0.888, -2.831], [0.0, 3.553, -2.831], [0.0, 1.776, -2.204], [1.538, 4.441, -2.204], [-1.538, 4.441, -2.204], [0.0, 1.776, -0.317], [1.538, 4.441, -0.317], [-1.538, 4.441, -0.317], [-1.538, 2.664, 0.307], [0.0, 0.0, 0.307], [1.538, 2.664, 0.307], [-1.538, 2.664, 2.2], [0.0, 0.0, 2.2], [1.538, 2.664, 2.2], [0.0, 1.776, 2.831], [1.538, 4.441, 2.831], [-1.538, 4.441, 2.831], [0.001, 1.771, 4.713], [1.542, 4.442, 4.713], [-1.541, 4.442, 4.713], [1.54, 0.887, 5.362], [-1.538, 0.887, 5.361], [0.001, 3.551, 5.323], [-0.002, 3.55, 7.189], [1.537, 0.885, 7.254], [-1.539, 0.885, 7.253], [1.529, 2.666, 7.86], [-4.616, 2.652, 7.861], [-1.531, 2.666, 7.862], [1.234, 2.837, 9.713], [-1.236, 2.836, 9.714], [-0.001, 4.976, 9.716], [2.775, 1.943, 11.187], [-0.002, 1.431, 11.187], [-2.78, 1.945, 11.19], [-1.533, 0.884, 13.467], [1.537, 0.886, 13.467], [-0.001, 3.548, 13.773], [-2.282, 2.228, 15.754], [2.288, 2.229, 15.754], [0.003, 0.855, 15.755], [-0.002, 3.552, 17.97], [-1.536, 0.886, 18.01], [1.539, 0.888, 18.01], [-2.294, 2.221, 20.262], [2.296, 2.222, 20.262], [0.001, 0.865, 20.262]]}, "structure_relaxed_in_r2scan": {"lattice_angstrom": [[4.615, 2.664, 0.0], [-4.615, 2.664, 0.0], [3.078, -0.005, 37.65]], "species": ["La", "Pt", "Pt", "Pt", "Pt", "Pt", "Si", "Si", "Si", "Si", "C", "C", "C", "Si", "Si", "Si", "C", "C", "C", "Si", "Si", "Si", "C", "C", "C", "Si", "Si", "Si", "C", "C", "C", "Si", "Si", "Si", "C", "C", "C", "Si", "Si", "Si", "C", "C", "C", "Si", "Si", "Si", "C", "C", "C", "Si", "Si", "Si", "C", "C", "C", "Si", "Si", "Si", "Pt", "Pt", "Pt", "Pt", "Pt", "La", "Pt", "Pt", "Pt", "La", "Pt", "Pt", "Pt", "Pt", "Pt"], "cartesian_positions_angstrom": [[-3.078, 3.559, -15.59], [3.062, 3.564, -15.127], [0.013, 3.563, -15.127], [1.538, 3.997, -12.784], [-1.161, 4.674, -12.786], [-0.377, 2.01, -12.786], [-3.077, 3.55, -12.483], [1.538, 4.382, -10.417], [-0.053, 1.811, -10.417], [-1.486, 4.475, -10.417], [-3.077, 3.556, -9.832], [3.078, 3.556, -9.722], [-0.001, 3.556, -9.722], [-3.077, 3.555, -7.898], [-0.0, 3.555, -7.855], [3.077, 3.555, -7.855], [1.538, 2.659, -7.243], [-1.545, 2.67, -7.243], [-4.608, 2.67, -7.243], [-1.543, 2.668, -5.351], [0.005, 0.004, -5.351], [1.538, 2.661, -5.351], [1.538, 0.889, -4.713], [-1.538, 0.889, -4.72], [0.0, 3.554, -4.72], [1.538, 0.888, -2.831], [-1.538, 0.888, -2.831], [0.0, 3.553, -2.831], [0.0, 1.776, -2.204], [1.538, 4.441, -2.204], [-1.538, 4.441, -2.204], [0.0, 1.776, -0.317], [1.538, 4.441, -0.317], [-1.538, 4.441, -0.317], [-1.538, 2.664, 0.307], [0.0, 0.0, 0.307], [1.538, 2.664, 0.307], [-1.538, 2.664, 2.2], [0.0, 0.0, 2.2], [1.538, 2.664, 2.2], [0.0, 1.776, 2.831], [1.538, 4.441, 2.831], [-1.538, 4.441, 2.831], [-0.001, 1.772, 4.722], [1.542, 4.443, 4.722], [-1.543, 4.443, 4.722], [1.538, 0.888, 5.358], [-1.539, 0.888, 5.358], [-0.001, 3.553, 5.323], [-0.002, 3.551, 7.196], [1.537, 0.887, 7.261], [-1.54, 0.887, 7.261], [1.528, 2.668, 7.857], [-4.617, 2.653, 7.856], [-1.532, 2.667, 7.857], [1.225, 2.842, 9.714], [-1.228, 2.842, 9.714], [-0.002, 4.962, 9.714], [2.775, 1.946, 11.192], [-0.002, 1.428, 11.186], [-2.778, 1.948, 11.192], [-1.529, 0.885, 13.476], [1.529, 0.886, 13.476], [-0.0, 3.544, 13.808], [-2.284, 2.223, 15.754], [2.284, 2.222, 15.754], [-0.0, 0.847, 15.77], [-0.0, 3.544, 17.941], [-1.548, 0.877, 17.998], [1.548, 0.877, 17.999], [-2.269, 2.241, 20.24], [2.268, 2.241, 20.24], [-0.0, 0.84, 20.223]]}}, {"contact_face": "(10-10)", "contact_strains_percent": [5.1, -1.8], "area_angstrom2": 49.2, "formula": "C48La6Pt35Si56", "electron_barrier_eV": 0.9, "hole_barrier_eV": 2.01, "interface_energy_J_per_m2": 0.59, "rough_electron_barrier_at_the_opposite_face_eV": 1.26, "k_mesh": [6, 4, 1], "largest_force_eV_per_angstrom": 0.098, "relaxation_settled": true, "thickest_mixed_layer_angstrom": 0.7, "contact_atoms": 41, "contact_atoms_over_3.6_angstrom_from_the_semiconductors": 24, "structure_from_the_learned_potential": {"lattice_angstrom": [[4.615, 2.664, 0.0], [-4.615, 7.993, 0.0], [1.911, -1.134, 38.374]], "species": ["La", "La", "Pt", "Pt", "Pt", "Si", "Si", "Pt", "Pt", "Pt", "Pt", "Pt", "Pt", "Si", "Si", "Si", "Si", "Si", "Si", "C", "C", "C", "C", "C", "C", "Si", "Si", "Si", "Si", "Si", "Si", "C", "C", "C", "C", "C", "C", "Si", "Si", "Si", "Si", "Si", "Si", "C", "C", "C", "C", "C", "C", "Si", "Si", "Si", "Si", "Si", "Si", "C", "C", "C", "C", "C", "C", "Si", "Si", "Si", "Si", "Si", "Si", "C", "C", "C", "C", "C", "C", "Si", "Si", "Si", "Si", "Si", "Si", "C", "C", "C", "C", "C", "C", "Si", "Si", "Si", "Si", "Si", "Si", "C", "C", "C", "C", "C", "C", "Si", "Si", "Si", "Si", "Si", "Si", "C", "C", "C", "C", "C", "C", "Si", "Si", "Si", "Si", "Si", "Si", "Pt", "Pt", "Pt", "Pt", "Pt", "Pt", "Pt", "Pt", "La", "La", "Pt", "Pt", "Pt", "Pt", "Pt", "Pt", "Pt", "Pt", "La", "La", "Pt", "Pt", "Pt", "Pt", "Pt", "Pt", "Pt", "Pt", "Pt", "Pt"], "cartesian_positions_angstrom": [[1.128, 0.356, -15.708], [-0.765, 3.797, -15.6], [2.382, 3.522, -15.47], [-0.729, 6.969, -15.296], [-3.059, 5.504, -15.1], [3.088, 3.492, -13.288], [-1.608, 6.163, -13.244], [1.114, 4.631, -12.726], [-1.575, 9.206, -12.729], [0.408, 7.295, -12.724], [0.431, 2.008, -12.746], [-1.592, 3.879, -12.614], [-3.579, 7.28, -12.649], [1.504, 4.466, -10.424], [0.047, 7.128, -10.422], [-1.536, 9.733, -10.429], [-1.535, 4.421, -10.343], [0.021, 1.794, -10.424], [-3.101, 7.135, -10.373], [3.077, 3.556, -9.858], [-1.529, 6.232, -9.813], [-0.003, 8.888, -9.737], [0.008, 3.549, -9.733], [1.539, 6.212, -9.712], [1.535, 0.909, -9.741], [3.078, 3.554, -7.913], [-1.54, 6.216, -7.884], [-0.002, 8.88, -7.863], [0.0, 3.55, -7.853], [1.535, 6.21, -7.842], [-3.078, 8.889, -7.861], [-3.075, 5.33, -7.246], [4.608, 2.669, -7.255], [-0.011, 5.327, -7.238], [3.079, 5.317, -7.252], [1.549, 2.674, -7.253], [-1.542, 7.989, -7.249], [-3.075, 5.326, -5.352], [-1.541, 7.988, -5.35], [-1.539, 2.654, -5.356], [-0.005, 5.324, -5.343], [-0.007, -0.001, -5.351], [1.54, 2.665, -5.354], [-0.002, 8.877, -4.721], [1.535, 0.888, -4.723], [1.54, 6.21, -4.72], [-1.541, 6.214, -4.715], [3.072, 3.549, -4.715], [-0.003, 3.544, -4.72], [0.0, 8.882, -2.831], [1.538, 0.888, -2.831], [1.538, 6.217, -2.831], [-1.538, 6.217, -2.831], [3.077, 3.553, -2.831], [0.0, 3.553, -2.831], [-1.538, 9.77, -2.204], [0.0, 1.776, -2.204], [0.0, 7.105, -2.204], [-3.077, 7.105, -2.204], [1.538, 4.441, -2.204], [-1.538, 4.441, -2.204], [-1.538, 9.77, -0.317], [0.0, 1.776, -0.317], [0.0, 7.105, -0.317], [-3.077, 7.105, -0.317], [1.538, 4.441, -0.317], [-1.538, 4.441, -0.317], [-3.077, 5.329, 0.307], [-1.538, 7.993, 0.307], [-1.538, 2.664, 0.307], [0.0, 5.329, 0.307], [0.0, 0.0, 0.307], [1.538, 2.664, 0.307], [-3.077, 5.329, 2.2], [-1.538, 7.993, 2.2], [-1.538, 2.664, 2.2], [0.0, 5.329, 2.2], [0.0, 0.0, 2.2], [1.538, 2.664, 2.2], [-1.538, 9.77, 2.831], [0.0, 1.776, 2.831], [0.0, 7.105, 2.831], [-3.077, 7.105, 2.831], [1.538, 4.441, 2.831], [-1.538, 4.441, 2.831], [-1.54, 9.773, 4.718], [-0.001, 1.778, 4.717], [0.005, 7.093, 4.71], [-3.067, 7.109, 4.718], [1.541, 4.444, 4.709], [-1.54, 4.442, 4.71], [0.005, 8.872, 5.32], [1.537, 0.893, 5.371], [1.545, 6.214, 5.359], [-1.53, 6.211, 5.36], [3.072, 3.559, 5.359], [0.003, 3.56, 5.328], [-0.01, 8.868, 7.184], [-0.001, 3.549, 7.197], [1.54, 6.212, 7.248], [3.066, 3.553, 7.25], [-1.535, 6.209, 7.247], [1.53, 0.892, 7.265], [1.531, 7.993, 7.855], [0.005, 5.318, 7.865], [-1.53, 2.668, 7.873], [-0.015, 10.64, 7.844], [1.527, 2.673, 7.882], [-1.543, 7.984, 7.856], [-0.079, 10.267, 9.684], [-1.202, 2.854, 9.719], [0.006, 4.976, 9.72], [1.243, 8.162, 9.699], [-1.244, 8.156, 9.714], [1.256, 2.849, 9.754], [-1.83, 4.647, 11.195], [-0.038, 1.38, 11.162], [-2.841, 7.3, 11.109], [0.037, 6.765, 11.178], [1.858, 4.691, 11.212], [2.748, 1.936, 11.26], [-0.301, 10.542, 13.444], [1.662, 6.35, 13.478], [0.569, 3.179, 13.692], [-1.612, 7.213, 13.816], [0.718, 8.477, 15.054], [2.957, 4.432, 15.056], [0.675, 5.798, 15.906], [-1.615, 9.793, 15.773], [-1.623, 4.443, 15.782], [-3.935, 8.477, 15.877], [-1.624, 7.121, 16.721], [0.697, 3.136, 16.659], [0.684, 8.461, 18.163], [2.981, 4.51, 18.236], [-0.528, 5.065, 18.187], [-2.748, 9.171, 18.167], [-1.608, 7.13, 19.689], [0.706, 3.145, 19.753], [-1.598, 4.472, 20.602], [-3.876, 8.48, 20.504], [0.715, 5.801, 20.444], [-1.556, 9.833, 20.488], [0.737, 8.437, 21.219], [3.105, 4.518, 21.426]]}, "structure_relaxed_in_r2scan": {"lattice_angstrom": [[4.615, 2.664, 0.0], [-4.615, 7.993, 0.0], [2.042, -0.782, 38.394]], "species": ["La", "La", "Pt", "Pt", "Pt", "Si", "Si", "Pt", "Pt", "Pt", "Pt", "Pt", "Pt", "Si", "Si", "Si", "Si", "Si", "Si", "C", "C", "C", "C", "C", "C", "Si", "Si", "Si", "Si", "Si", "Si", "C", "C", "C", "C", "C", "C", "Si", "Si", "Si", "Si", "Si", "Si", "C", "C", "C", "C", "C", "C", "Si", "Si", "Si", "Si", "Si", "Si", "C", "C", "C", "C", "C", "C", "Si", "Si", "Si", "Si", "Si", "Si", "C", "C", "C", "C", "C", "C", "Si", "Si", "Si", "Si", "Si", "Si", "C", "C", "C", "C", "C", "C", "Si", "Si", "Si", "Si", "Si", "Si", "C", "C", "C", "C", "C", "C", "Si", "Si", "Si", "Si", "Si", "Si", "C", "C", "C", "C", "C", "C", "Si", "Si", "Si", "Si", "Si", "Si", "Pt", "Pt", "Pt", "Pt", "Pt", "Pt", "Pt", "Pt", "La", "La", "Pt", "Pt", "Pt", "Pt", "Pt", "Pt", "Pt", "Pt", "La", "La", "Pt", "Pt", "Pt", "Pt", "Pt", "Pt", "Pt", "Pt", "Pt", "Pt"], "cartesian_positions_angstrom": [[0.939, 0.254, -15.688], [-1.012, 3.635, -15.676], [2.229, 3.255, -15.442], [-0.646, 6.955, -15.373], [-3.02, 5.558, -15.071], [3.029, 3.512, -13.273], [-1.571, 6.191, -13.244], [1.079, 4.641, -12.704], [-1.58, 9.242, -12.708], [0.394, 7.315, -12.728], [0.404, 2.014, -12.783], [-1.619, 3.905, -12.61], [-3.561, 7.287, -12.632], [1.518, 4.474, -10.426], [0.05, 7.135, -10.425], [-1.526, 9.741, -10.43], [-1.525, 4.436, -10.353], [0.027, 1.796, -10.442], [-3.087, 7.135, -10.372], [3.084, 3.56, -9.847], [-1.518, 6.238, -9.809], [0.009, 8.892, -9.727], [0.014, 3.558, -9.739], [1.552, 6.227, -9.72], [1.545, 0.908, -9.74], [3.086, 3.56, -7.913], [-1.528, 6.228, -7.888], [0.007, 8.89, -7.856], [0.01, 3.556, -7.858], [1.548, 6.223, -7.85], [-3.071, 8.895, -7.861], [-3.063, 5.34, -7.241], [4.616, 2.677, -7.248], [0.003, 5.336, -7.242], [3.087, 5.327, -7.245], [1.554, 2.677, -7.246], [-1.533, 7.998, -7.242], [-3.069, 5.336, -5.349], [-1.535, 7.995, -5.35], [-1.533, 2.662, -5.352], [0.001, 5.334, -5.349], [0.0, 0.008, -5.353], [1.548, 2.672, -5.352], [0.003, 8.886, -4.72], [1.541, 0.893, -4.72], [1.543, 6.22, -4.72], [-1.534, 6.221, -4.713], [3.081, 3.556, -4.713], [0.004, 3.555, -4.72], [0.0, 8.882, -2.831], [1.538, 0.888, -2.831], [1.538, 6.217, -2.831], [-1.538, 6.217, -2.831], [3.077, 3.553, -2.831], [0.0, 3.553, -2.831], [-1.538, 9.77, -2.204], [0.0, 1.776, -2.204], [0.0, 7.105, -2.204], [-3.077, 7.105, -2.204], [1.538, 4.441, -2.204], [-1.538, 4.441, -2.204], [-1.538, 9.77, -0.317], [0.0, 1.776, -0.317], [0.0, 7.105, -0.317], [-3.077, 7.105, -0.317], [1.538, 4.441, -0.317], [-1.538, 4.441, -0.317], [-3.077, 5.329, 0.307], [-1.538, 7.993, 0.307], [-1.538, 2.664, 0.307], [0.0, 5.329, 0.307], [0.0, 0.0, 0.307], [1.538, 2.664, 0.307], [-3.077, 5.329, 2.2], [-1.538, 7.993, 2.2], [-1.538, 2.664, 2.2], [0.0, 5.329, 2.2], [0.0, 0.0, 2.2], [1.538, 2.664, 2.2], [-1.538, 9.77, 2.831], [0.0, 1.776, 2.831], [0.0, 7.105, 2.831], [-3.077, 7.105, 2.831], [1.538, 4.441, 2.831], [-1.538, 4.441, 2.831], [-1.548, 9.776, 4.717], [-0.003, 1.775, 4.719], [-0.002, 7.103, 4.715], [-3.076, 7.112, 4.718], [1.538, 4.446, 4.716], [-1.545, 4.446, 4.716], [-0.005, 8.885, 5.318], [1.535, 0.893, 5.365], [1.536, 6.221, 5.358], [-1.541, 6.22, 5.355], [3.07, 3.558, 5.357], [-0.003, 3.557, 5.324], [-0.012, 8.884, 7.181], [-0.0, 3.558, 7.194], [1.535, 6.224, 7.255], [3.063, 3.561, 7.254], [-1.543, 6.223, 7.249], [1.533, 0.897, 7.267], [1.521, 8.008, 7.85], [-0.003, 5.329, 7.855], [-1.533, 2.677, 7.859], [-0.016, 10.654, 7.846], [1.523, 2.679, 7.876], [-1.535, 7.997, 7.859], [-0.083, 10.265, 9.677], [-1.198, 2.856, 9.708], [-0.021, 4.987, 9.708], [1.254, 8.208, 9.701], [-1.238, 8.153, 9.726], [1.219, 2.87, 9.75], [-1.834, 4.655, 11.179], [-0.06, 1.378, 11.176], [-2.852, 7.357, 11.133], [0.068, 6.771, 11.182], [1.835, 4.711, 11.206], [2.738, 1.973, 11.234], [-0.262, 10.5, 13.424], [1.716, 6.332, 13.486], [0.636, 3.127, 13.719], [-1.584, 7.07, 13.818], [0.707, 8.418, 15.104], [2.997, 4.403, 15.084], [0.679, 5.735, 15.905], [-1.6, 9.751, 15.763], [-1.626, 4.389, 15.831], [-3.908, 8.421, 15.863], [-1.59, 7.1, 16.747], [0.716, 3.084, 16.692], [0.73, 8.4, 18.199], [2.996, 4.472, 18.199], [-0.517, 5.037, 18.22], [-2.731, 9.118, 18.184], [-1.592, 7.105, 19.727], [0.725, 3.107, 19.744], [-1.575, 4.438, 20.658], [-3.866, 8.465, 20.543], [0.72, 5.78, 20.487], [-1.542, 9.791, 20.535], [0.772, 8.463, 21.269], [3.068, 4.462, 21.3]]}}], "notes_on_the_results": {"notes": ["the search could add or remove atoms at the chemical potentials given, as if from a reservoir, and the interface energy includes what that gained; had the two crystals been their only source, with pure elements left over, the same cells would give 1.46 J/m², or less if those elements reacted in turn"]}, "run_times": ["structure search with the learned potential PET-MAD, 2 runs (73 to 145 atoms): 319 to 761 s each on 16 vCPUs (AMD EPYC).", "r²SCAN relaxation in our DFT code, 2 runs (73 to 145 atoms): 71 to 234 s each on 16 vCPUs (Intel Xeon).", "r²SCAN single point in our DFT code (73 atoms): 156 s on 16 vCPUs (Intel Xeon).", "r²SCAN single point in our DFT code (145 atoms): 200 s on 16 vCPUs (Intel Xeon)."]}